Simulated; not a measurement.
{"formula": "CsB9H14", "space_group": "P-1", "property": "effective masses", "method": {"name": "r²SCAN without spin–orbit coupling or phonons, as the bare bands' conductivity masses, averaged over each edge's carriers at 300 K", "program": "The DFT code and BoltzTraP2 26.3.1"}, "notes": ["A carrier's mass is the harmonic mean over directions.", "The distance to the next band is the least at one k-point, among the states within 0.1 eV of the edge.", "Values are capped at 50 mₑ. A heavier mass is only rough, and the interpolation's noise can make it far too light.", "Coordinates of k are in the reciprocal axes of the conventional cell.", "The remaining notes are on the crystal's structure and ground state.", "The gap in r²SCAN is typically 20 to 30% too narrow, by our tests."], "caution": "Some of these results are doubtful; see the notes after them.", "structure": {"cell": {"a": 5.712, "b": 8.793, "c": 9.81, "alpha": 87.49, "beta": 83.44, "gamma": 81.67}, "sites": [["Cs", "2i", 0.0881, 0.2812, 0.2849], ["B", "2i", 0.1123, 0.1408, 0.7716], ["B", "2i", 0.139, 0.3151, 0.8522], ["B", "2i", 0.177, 0.3044, 0.6692], ["B", "2i", 0.2567, 0.1296, 0.9186], ["B", "2i", 0.2837, 0.1141, 0.6152], ["B", "2i", 0.3504, 0.9953, 0.7702], ["B", "2i", 0.3822, 0.3849, 0.7528], ["B", "2i", 0.4063, 0.296, 0.9178], ["B", "2i", 0.466, 0.2753, 0.5812], ["H", "2i", 0.0308, 0.6054, 0.0945], ["H", "2i", 0.0344, 0.3855, 0.6085], ["H", "2i", 0.079, 0.9007, 0.2208], ["H", "2i", 0.18, 0.0815, 0.0273], ["H", "2i", 0.1987, 0.0683, 0.5218], ["H", "2i", 0.2951, 0.8683, 0.7857], ["H", "2i", 0.3378, 0.7326, 0.3824], ["H", "2i", 0.4171, 0.5154, 0.7405], ["H", "2i", 0.4299, 0.6882, 0.183], ["H", "2i", 0.4506, 0.3592, 0.0142], ["H", "2i", 0.4403, 0.0029, 0.2319], ["H", "2i", 0.4612, 0.3362, 0.4698], ["H", "2i", 0.482, 0.1474, 0.9281], ["H", "2i", 0.4918, 0.8812, 0.4193]], "relaxed_in": "r²SCAN", "starting_structure": "a calculated one from the Materials Project"}, "values": {"electron_mass_mₑ": 3.8, "electron_masses_by_direction_mₑ": {"at 6° from a": 1.7, "at 18° from [01−1]": 6.2, "at 14° from [011]": 18}, "electron_density_of_states_mass_mₑ": 5.2, "effective_density_of_conduction_states_at_300_K_per_cm3": 2.9e+20, "conduction_bottom_at": "zone-boundary point k = (0.5, 0.5, 0)", "distance_to_the_next_conduction_band_eV": 0.0, "hole_mass_mₑ": 11, "hole_masses_by_direction_mₑ": {"at 9° from a": 4.7, "at 11° from [01−1]": 20, "at 15° from [011]": "over 50"}, "hole_density_of_states_mass_mₑ": 11, "effective_density_of_valence_states_at_300_K_per_cm3": 8.8e+20, "valence_top_at": "near k = (0.46, −0.07, 0.56)", "distance_to_the_next_valence_band_eV": 0.0}, "ground_state": {"method": "r²SCAN", "program": "dft", "energy_above_hull_meV_per_atom": 71, "magnetic_order": "none"}, "notes_on_the_results": {"notes": ["Holes, whose edge lies at a point near k = (0.46, −0.07, 0.56): 4.74 mₑ at 9° from a, 19.6 at 11° from [01−1] and 59 at 15° from [011], with a harmonic mean of 10.7. Their density-of-states mass, with all bands and valleys, is 10.7 mₑ. At the edge's own wavevector, the next band lies 0.05 eV lower. Among the states within 0.1 eV of the edge, that vertical distance falls to zero."], "on_the_method": {"known_error": "We have no test on bands as narrow as its electrons' and holes', whose masses depend strongly on the functional, and whose real carriers often hop as small polarons."}}, "run_times": {"this_property": ["r²SCAN single point with band energies, 6 runs (48 atoms, 24 k-points): from 6 s (bands at 2 k-points) to 33 s (bands at 320 k-points) on 16 vCPUs (AMD EPYC), summing to 2.0 min.", "BoltzTraP2, band interpolation and Boltzmann transport (48 atoms, 4 bands, 565 irreducible k-points): 6 s on 4 vCPUs (AMD EPYC).", "Together these used 33 vCPU-minutes."]}}